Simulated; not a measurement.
{"material": "amorphous In₇₀Si₃₀ oxide", "nominal_atomic_percent": {"In": 26.42, "O": 62.26, "Si": 11.32}, "how_its_cells_were_made": "The learned potential PET-MAD-S 1.6 cooled 6 melts of about 98 atoms (starting temperature 3400 to 4000 K) at 74 to 87 K/ps, with its pressure corrected to DFT's, to 45% of their starting temperature, and then to 300 K in a few ps. VASP, in r²SCAN+rVV10 without spin, then relaxed each glass's atoms and volume at 0 K. Springs kept the hot anions from pairing. So fast a quench leaves more disorder than a real glass has, and the composition may really crystallise or unmix.", "cell": "Number 3 of 6. One cell's values scatter about the glass's.", "atoms_in_the_cell": {"In": 26, "O": 61, "Si": 11}, "structure": {"method": "A learned potential's quench, last relaxed in r²SCAN+rVV10 by our DFT code.", "cubic_cell_side_angstrom": 10.97, "positions_angstrom": {"In": [[4.79, 5.26, 6.89], [5.68, 7.26, 4.71], [6.91, 7.36, 10.34], [9.94, 6.2, 10.35], [9.18, 1.73, 3.87], [5.5, 1.5, 2.6], [10.91, 2.43, 0.84], [1.71, 5.6, 2.03], [2.23, 3.28, 7.0], [3.71, 5.88, 9.99], [4.65, 1.76, 5.74], [9.31, 10.59, 9.64], [1.86, 1.85, 3.47], [7.76, 2.12, 0.78], [9.99, 4.23, 5.7], [3.36, 3.01, 0.68], [7.6, 2.72, 7.66], [9.16, 5.27, 2.27], [0.44, 9.95, 2.56], [4.3, 8.26, 1.91], [1.4, 7.07, 8.18], [10.81, 0.84, 7.1], [2.03, 0.27, 9.89], [7.37, 10.49, 6.8], [10.59, 7.38, 4.93], [5.7, 5.02, 1.73]], "O": [[2.78, 0.57, 8.0], [10.56, 2.17, 5.39], [1.73, 2.05, 10.79], [0.23, 10.88, 9.01], [5.76, 9.67, 7.87], [3.47, 1.58, 2.15], [0.3, 5.31, 8.84], [7.82, 9.7, 2.42], [1.47, 3.5, 2.16], [5.65, 3.07, 1.17], [6.35, 0.33, 0.82], [7.99, 9.37, 10.7], [9.39, 3.21, 2.05], [9.34, 3.94, 7.68], [6.35, 5.36, 5.41], [9.62, 6.99, 6.66], [1.16, 4.71, 5.84], [7.41, 8.47, 4.79], [10.01, 3.66, 10.26], [1.46, 7.3, 6.13], [5.92, 5.39, 10.59], [7.05, 2.83, 9.86], [2.25, 10.42, 3.54], [2.99, 5.62, 8.08], [0.61, 2.71, 8.11], [5.04, 7.41, 6.73], [4.29, 8.74, 3.9], [9.72, 5.63, 4.23], [2.56, 1.95, 5.36], [8.49, 10.8, 4.89], [3.58, 5.71, 5.14], [9.93, 8.93, 3.72], [0.35, 9.11, 0.69], [3.48, 5.17, 1.0], [2.35, 7.77, 1.71], [1.0, 10.17, 6.49], [4.96, 7.56, 9.34], [7.52, 1.53, 2.79], [6.38, 1.33, 6.72], [5.53, 3.08, 4.25], [4.21, 3.28, 7.04], [1.98, 7.25, 10.23], [8.73, 9.28, 7.84], [6.3, 4.45, 8.17], [10.87, 5.96, 1.2], [2.85, 9.7, 0.04], [7.27, 4.67, 3.07], [8.81, 0.93, 7.88], [8.24, 6.3, 0.68], [1.36, 6.47, 3.85], [0.04, 0.99, 2.72], [4.84, 0.29, 4.14], [8.29, 6.81, 8.91], [4.29, 3.62, 9.81], [5.31, 6.68, 2.75], [3.59, 10.22, 5.92], [9.41, 0.99, 0.23], [3.08, 8.87, 7.96], [5.94, 8.66, 0.83], [10.58, 7.88, 9.0], [8.03, 3.32, 5.28]], "Si": [[9.26, 7.76, 8.0], [8.33, 9.48, 3.94], [5.89, 3.96, 9.68], [10.57, 3.85, 8.77], [2.03, 6.0, 5.26], [4.75, 8.45, 7.95], [3.65, 10.16, 4.32], [2.5, 10.22, 7.1], [6.79, 4.08, 4.51], [7.06, 9.87, 0.98], [1.81, 8.48, 0.32]]}}, "density": {"method": "The volume that VASP's r²SCAN+rVV10 gave after the learned potential's quench.", "known_error": "It was 4% from the measured density (root mean square) in 45 oxide glasses and dense films.", "g_per_cm3": 5.37}, "thermal_conductivity": {"method": "Calculated by the harmonic theory of Allen and Feldman, in r²SCAN+rVV10 without spin, by our plane-wave PAW DFT code. That relaxed the cell's atoms again at its volume, to 0.003 eV/Å, and found its force constants by perturbation theory, at 500 eV and Γ. They were interpolated to 4×4×4 wavevectors, with the long-ranged forces of the Born charges. A mode's diffusivity sums its couplings to the others by the heat flux, and we gave that sum's delta function a Gaussian's standard deviation of 1.1 meV, which is four spacings of the lower half of the modes. The modes have Bose–Einstein statistics, and the structure is frozen at every temperature. Anharmonicity, the long free paths of sound waves, any electrons' heat and a film's interfaces are left out.", "known_error": "It usually reads low, and it failed its check on films. For about 55 bulk oxide glasses at room temperature, it gave a median 0.8 of the measured value, and 0.65 to 1.1 for eight in ten. About a quarter of those were measured as diffusivities, which we multiplied by our own heat capacities. For 19 oxide and nitride films the median was 0.8 too, but that range was 0.5 to 1.6, and it predicted the changes between one laboratory's films no better than assuming none. In–Zn and In–Ga–Zn oxides read 0.45 to 0.75, and no oxide of Hf or Zr could be checked. Other temperatures are nearly unchecked, and the cold values can be much lower still, as Si₃N₄'s was at 100 K.", "at_300_k_w_per_m_k": 0.591, "along_x_y_and_z_at_300_k_w_per_m_k": [0.607, 0.554, 0.612], "by_temperature_w_per_m_k": {"100 K": 0.365, "150 K": 0.459, "200 K": 0.52, "250 K": 0.561, "300 K": 0.591, "400 K": 0.629, "500 K": 0.651, "600 K": 0.665}}, "dielectric_response": {"method": "Perturbation theory in r²SCAN+rVV10 by our DFT code, on a shifted 2×2×2 mesh, with the ions' part from the harmonic modes at Γ. One soft mode can dominate that part in a cell.", "known_error": "These weren't themselves checked against measurements. In 356 oxide cells both constants were a median 2% above those of a method in VASP, whose static constant erred by about 25% against measured oxides. That one was 1.6 to 1.8 times too high for five of nine films with much La or Zr, and only 0.4 to 0.6 of the four highest measured constants, those of Nb₂O₅, SrTa₂O₆, LaLuO₃ and a bismuth borate.", "electronic_dielectric_constant": 3.56, "static_dielectric_constant": 12.0, "mean_born_charges_e": {"In": 3.2, "O": -1.94, "Si": 3.21}}, "run_times": ["r²SCAN+rVV10 relaxation, perturbation theory with a field and Allen–Feldman sums in our DFT code (98 atoms): 757 s on 16 vCPUs (AMD EPYC)."]}